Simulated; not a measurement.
{"title": "HF splitting its H–F bond, from starts over InF₃ and O, on fluorinated bixbyite In₂O₃(111), with 10.1 F per nm², at site 2", "sort": "a cation's further halogenation", "process": "chemical etching, by neutral molecules or atoms in a vacuum, with no ions, light or solvent", "equation": "*InF₃ + HF(g) → *InF₃–F + H (on 1 O)", "notation": "A star marks an atom that is bound to the rest of the solid, a dot a dangling bond, and (g) one molecule or atom in the gas. A cation is written with every halogen that touches it, shared ones included, and without its other anions, so that isn't its valence.", "surface": "fluorinated bixbyite In₂O₃(111), with 10.1 F per nm².", "molecules": ["HF, hydrogen fluoride"], "series": [{"series": "A molecule parts over two of the surface's atoms (the proton's relay: none; the surface: fluorinated bixbyite In₂O₃(111), with 10.1 F per nm²; the site: 2; the cation's halogens: F₃; the atoms to which its halves are drawn: In and O)", "what_changes": "the etchant", "here": "HF"}, {"series": "A molecule parts over two of the surface's atoms (the etchant: HF; the surface: fluorinated bixbyite In₂O₃(111), with 10.1 F per nm²; the site: 2; the cation's halogens: F₃; the atoms to which its halves are drawn: In and O)", "what_changes": "the proton's relay", "here": "none"}, {"series": "A molecule parts over two of the surface's atoms (the etchant: HF; the proton's relay: none; the cation's halogens: F₃; the atoms to which its halves are drawn: a cation and O)", "what_changes": "the surface and its site", "here": "fluorinated bixbyite In₂O₃(111), with 10.1 F per nm²; site 2, In and O"}], "method": {"slab": "The slab was cut from the bulk crystal, with 3 trilayers, of which the lowest is held. Some of the top layer's O were each exchanged for two F, at places that were sought with the learned potential PET-MAD and ranked in r²SCAN+rVV10. That layer is a disordered oxyfluoride, with one F in nine below the plane of its In. Its back is bare and relaxed. For this record DFT relaxed all but the 40 held atoms of the slab's 129 (In₄₈O₆₃F₁₈), in a periodic cell of 14.32 by 14.32 Å at 120° (1.78 nm²) that is 25 Å high. The cell's sides and the held atoms' places were set beforehand, with our DFT code, another plane-wave PAW code.", "dft": "Plane-wave PAW DFT in VASP 6.6.1, with a cutoff of 500 eV, the Γ point alone, Gaussian smearing of 0.01 eV and a dipole correction. Each gas is one molecule in a box, at the same cutoff. The PAW datasets are VASP's F_GW_new, H_GW, In_d and O_GW_new, whose projectors are applied in real space on slabs. Structures were converged on r²SCAN+rVV10's own forces, to 0.03 eV/Å unless a doubt says otherwise, by our optimiser, in which a learned potential only chooses the next point. Each energy is then a single point from a fresh start, with its total moment held at a whole number. Where a closed shell on a slab had orbitals that polarise easily, or a narrow gap, a start with opposed moments was tried too, and a triplet if that won, if the gap was narrow or, in r²SCAN+rVV10, if one atom had filled and empty levels close together. A molecule with a small gap was tried at other total moments. Other methods began from r²SCAN+rVV10's moments, and on a slab kept an open shell's total. The lowest state is given, and that search can miss a lower one. The values in HSE06-D3(BJ), rev-vdW-DF2 and RPBE are such single points on r²SCAN+rVV10's structures, and not those methods' own minima or saddles. RPBE has no dispersion term, so can put a state that dispersion binds, as it does a large adsorbed molecule, far too high. Short launches in RPBE start each run, seed its spins, and print the charges of r²SCAN+rVV10's orbitals, which they then hold still. Their energies and forces, of which VASP can warn, aren't used. HSE06's exact exchange is on VASP's coarser grid (PRECFOCK = Fast), which by an estimate puts about 1% of such cases off by 0.02 to 0.05 eV, or over 10% of a small value.", "search": "Paths were searched with the potential PET-MAD (PET-MAD-S 1.6, learned from r²SCAN without spin), with D3(BJ) added. From 3 choices of reacting atoms it relaxed 112 poses with the bonds half made, tried to climb from 16 of them to saddles, and drove the bonds from 10 other starts, and found 6 paths, repeats included. 2 of the lowest paths were then tried in DFT. The record gives one that runs downhill from the gas if there is one, and otherwise the lowest, preferring those without side reactions. Each saddle has a negative curvature in DFT, and was followed down on both sides. A lower path, or another reaction altogether, may exist. Any barrier between the gas and the path's start wasn't searched for in DFT. Beside those counts, a second search from 34 new starts, with another learned potential, offered DFT no further path.", "zero_point_terms": "They are harmonic, from the vibrations of 12 atoms at and around the reacting bonds, with all the others held. DFT's are from central differences of 0.03 Å, which soften the turning of an X–H, so that a free H₂'s or HF's reads up to about 200i cm⁻¹. "}, "known_errors": ["This sort of step hasn't been checked against measurements. Where 17 saddles from the same search were set against experiments, mostly for small molecules on silicon and metals, r²SCAN+rVV10's energy from the gas was off by 0.38 eV on average (70% of their mean size), and too low in 16. These checks, and any counts of repeated searches, are from calculations in our DFT code, another code. The quickest 26 of 28 steps that were searched afresh in both codes had the same sort of outcome, though in one a search found only a part of the path. Their r²SCAN+rVV10 barriers and other energies differed by a mean 0.018 eV (under 2%), and by at most 0.05 eV but for two reaction energies (0.13 and 0.28 eV), whose searches probably found different products. The other 2 weren't compared.", "In a random 44 steps with a whole barrier, a harder search from another seed moved that by a mean 0.04 eV (3%), and lowered no highest saddle by over 0.05 eV, but in two it found only a barrier 0.3 or 0.5 eV (5 or 48%) higher. Of eight with a partial or stray path, it lowered one by 1.05 eV (75% of those barriers' mean). Of 11 with no barrier, it gave a saddle in one. ", "Energies are electronic ones, extrapolated to no smearing, with no zero-point, thermal or entropy terms and no spin–orbit coupling. They hold for this slab and coverage, and the slab's size wasn't varied for this case."], "doubts": ["Some of these results are doubtful; see the notes after them."], "reacting_bonds": {"mechanism_searched": "The molecule's F goes to In. Its H is drawn towards O, but may end elsewhere.", "site_and_mechanism": "over two bonded atoms", "bonds_to_form": ["In108–F130"], "bonds_to_break": ["F130–H131"], "pairs_that_the_search_drew_together": ["O84–H131"], "bonds_free_to_break_or_stay": ["In108–O84"]}, "outcome": "One saddle was found on the path.", "values": [{"quantity": "barrier", "definition": "The energy of the saddle less that of the adsorbed complex. The path itself starts 0.60 eV above the latter, and no barrier between those two was calculated.", "eV": {"r²SCAN+rVV10": 1.3, "HSE06-D3(BJ)": 1.31, "rev-vdW-DF2": 1.2, "RPBE": 0.94}, "agreement": "The slab's 3 methods with dispersion span 0.11 eV, or 8% of r²SCAN+rVV10's value.", "zero_point_term_to_add_eV": {"r²SCAN+rVV10": 0.0}}, {"quantity": "saddle's energy from the gas", "definition": "The energy of the saddle less that of the reactants apart. It's negative where the saddle lies below the gas's level.", "eV": {"r²SCAN+rVV10": 0.31, "HSE06-D3(BJ)": 0.53, "rev-vdW-DF2": 0.38, "RPBE": 0.55}, "agreement": "The slab's 3 methods with dispersion agree on the sign, and span 0.22 eV, or 71% of r²SCAN+rVV10's value. RPBE, without dispersion, has the same sign as r²SCAN+rVV10.", "zero_point_term_to_add_eV": {"r²SCAN+rVV10": 0.05}}, {"quantity": "reverse barrier", "definition": "The energy of the saddle less that of the path's end.", "eV": {"r²SCAN+rVV10": 0.63, "HSE06-D3(BJ)": 0.78, "rev-vdW-DF2": 0.52, "RPBE": 0.52}, "agreement": "The slab's 3 methods with dispersion span 0.26 eV, or 41% of r²SCAN+rVV10's value.", "zero_point_term_to_add_eV": {"r²SCAN+rVV10": -0.07}}, {"quantity": "adsorption energy", "definition": "The energy of the adsorbed complex less that of the reactants apart. It's negative where the gas binds, before it reacts. Only places near the reacting sites were searched.", "eV": {"r²SCAN+rVV10": -0.99, "HSE06-D3(BJ)": -0.78, "rev-vdW-DF2": -0.82, "RPBE": -0.38}, "agreement": "The slab's 3 methods with dispersion agree on the sign, and span 0.21 eV, or 21% of r²SCAN+rVV10's value. RPBE, without dispersion, has the same sign as r²SCAN+rVV10.", "zero_point_term_to_add_eV": {"r²SCAN+rVV10": 0.05}}, {"quantity": "reaction energy", "definition": "The energy of the path's end less that of the reactants apart. It's negative where the step releases energy. The product is the minimum in which this path ends, and may not be the lowest.", "eV": {"r²SCAN+rVV10": -0.32, "HSE06-D3(BJ)": -0.25, "rev-vdW-DF2": -0.14, "RPBE": 0.04}, "agreement": "The slab's 3 methods with dispersion agree on the sign, and span 0.18 eV, or 56% of r²SCAN+rVV10's value. RPBE, without dispersion, has the opposite sign to r²SCAN+rVV10.", "zero_point_term_to_add_eV": {"r²SCAN+rVV10": 0.11}}], "rate_constants": {"about": "log₁₀ of rates in s⁻¹ over one saddle at one site, by harmonic transition-state theory. Each takes its method's energies, and r²SCAN+rVV10's quantum vibrations of the atoms that the zero-point terms cover, with those under 50 cm⁻¹ raised to that. The spread is that of the methods with dispersion. It isn't the whole error, since tunnelling, other paths, anharmonic motion and the other atoms' entropy are left out. None is given where a barrier is too low for the theory, or from a molecule that the method binds by under 3kT. They haven't been checked against measurements, and aren't rates of growth or etching.", "tables": [{"of": "From the gas over the saddle. It's for a free site and an ideal gas at 1 Torr, and holds while adsorbed molecules mostly desorb again. None is given where they would mostly fill the site.", "rates": [{"celsius": 250, "log10_per_second": {"r²SCAN+rVV10": -0.6, "HSE06-D3(BJ)": -2.7, "rev-vdW-DF2": -1.3, "RPBE": -3.0}, "spread_in_decades": 2.1}, {"celsius": 600, "log10_per_second": {"r²SCAN+rVV10": 0.7, "HSE06-D3(BJ)": -0.6, "rev-vdW-DF2": 0.3, "RPBE": -0.7}, "spread_in_decades": 1.3}]}, {"of": "From the adsorbed complex over the saddle. The molecule can desorb instead, so this doesn't rank gases by how readily they react.", "rates": [{"celsius": 25, "log10_per_second": {"r²SCAN+rVV10": -9.0, "HSE06-D3(BJ)": -9.2, "rev-vdW-DF2": -7.4, "RPBE": -3.0}, "spread_in_decades": 1.8}, {"celsius": 250, "log10_per_second": {"r²SCAN+rVV10": 0.5, "HSE06-D3(BJ)": 0.4, "rev-vdW-DF2": 1.5, "RPBE": 4.0}, "spread_in_decades": 1.1}, {"celsius": 600, "log10_per_second": {"r²SCAN+rVV10": 5.6, "HSE06-D3(BJ)": 5.6, "rev-vdW-DF2": 6.2, "RPBE": 7.7}, "spread_in_decades": 0.6}]}, {"of": "Backwards from the path's end over the saddle.", "rates": [{"celsius": 25, "log10_per_second": {"r²SCAN+rVV10": 3.2, "HSE06-D3(BJ)": 0.6, "rev-vdW-DF2": 4.9, "RPBE": 5.1}, "spread_in_decades": 4.3}, {"celsius": 250, "log10_per_second": {"r²SCAN+rVV10": 7.4, "HSE06-D3(BJ)": 5.9, "rev-vdW-DF2": 8.4, "RPBE": 8.5}, "spread_in_decades": 2.5}, {"celsius": 600, "log10_per_second": {"r²SCAN+rVV10": 9.7, "HSE06-D3(BJ)": 8.8, "rev-vdW-DF2": 10.3, "RPBE": 10.3}, "spread_in_decades": 1.5}]}]}, "notes": ["A separate search over sites and conformers found no product of this equation alone that lies more than 0.05 eV below this path's."], "states": {"about": "All of these are r²SCAN+rVV10's, unless a key names another method. An atom's number is its place in the cell, and a bonded neighbour is any atom within about 1.3 times the sum of the covalent radii, which at a saddle can be a mere contact. Energies count from the surface before the step, with any arriving gas far away. An imaginary wavenumber is from DFT's curvature along a direction that the optimiser's model gave, so its size is roughly a lower limit. Stiff vibrations are the harmonic ones above 1300 cm⁻¹, of the atoms around the reacting bonds alone. A slab's gap and edges are those of the whole thin slab at its k-points, surface states and underside included, so they aren't the material's own. Where a molecule has no bound empty level, its LUMO is a state of its box. The dipole is the whole cell's, and is positive where its positive end is on top. Bader's charges are from VASP's smooth valence density, in basins that critic2 found, and in tests lay up to 0.23 e from those of our DFT code (about 6% of Si's, and 10% of H's). ", "in_order": [{"state": "the surface before the step", "is": "a minimum", "lengths_Å": {"In108–O84": 2.17}, "bonded_neighbours_Å": {"O84": "In93 2.16, In108 2.17, In62 2.19, In96 2.32", "In108": "O87 2.09, O84 2.17, O82 2.29, F126 2.11, F121 2.16, F120 2.24"}, "bader_charges_e": {"O84": -1.27, "In108": 2.05}, "gap_eV": {"r²SCAN+rVV10": 1.51, "HSE06-D3(BJ)": 2.5}, "band_edges_from_the_vacuum_eV": {"r²SCAN+rVV10": {"highest_filled": -7.67, "lowest_empty": -6.16}, "HSE06-D3(BJ)": {"highest_filled": -8.45, "lowest_empty": -5.96}}, "dipole_e_Å": -1.12}, {"state": "the arriving gas", "is": "a molecule of HF", "lengths_Å": {"F130–H131": 0.92}, "stiff_vibrations_per_cm": [4055], "bonded_neighbours_Å": {"F130": "H131 0.92", "H131": "F130 0.92"}, "bader_charges_e": {"F130": -0.77, "H131": 0.77}, "homo_lumo_gap_eV": {"r²SCAN+rVV10": 9.72, "HSE06-D3(BJ)": 10.73}}, {"state": "the adsorbed complex", "is": "a minimum off the path, the lowest that was found with the gas whole, which may lie at another site", "energy_eV": -0.99, "lengths_Å": {"F130–H131": 1.07, "F130–In108": 2.18, "H131–F118": 1.23}, "stiff_vibrations_per_cm": [1759], "bonded_neighbours_Å": {"In108": "O87 2.10, O84 2.16, O82 2.29, F130 2.18, F126 2.20, F120 2.21", "F118": "H131 1.23, In104 2.08", "F130": "H131 1.07, In108 2.18", "H131": "F130 1.07, F118 1.23"}, "bader_charges_e": {"In108": 2.05, "F118": -0.74, "F130": -0.76, "H131": 0.76, "sum over the atoms from the gas": 0.0}, "gap_eV": {"r²SCAN+rVV10": 1.5, "HSE06-D3(BJ)": 2.48}, "dipole_e_Å": -1.03, "other_bonds_since_the_reactants": "In96–F121 and F118–H131 formed, and In108–F121 parted"}, {"state": "the path's start", "is": "a minimum", "energy_eV": -0.39, "lengths_Å": {"In108–F130": 2.28, "F130–H131": 0.99, "O84–H131": 2.88, "In108–O84": 2.29}, "other_bonds_since_the_reactants": "In108–F118 formed, and O82–In108 and In93–F113 parted"}, {"state": "the saddle", "is": "a saddle", "energy_eV": 0.31, "lengths_Å": {"In108–F130": 2.22, "F130–H131": 1.02, "O84–H131": 1.49, "In108–O84": 2.4}, "angles_deg": {"H131–F130–In108": 80, "O84–In108–F130": 63}, "stiff_vibrations_per_cm": [2378], "bonded_neighbours_Å": {"O84": "In93 2.15, In96 2.20, In108 2.40", "In108": "F126 2.06, F121 2.17, F118 2.20, F130 2.22, O87 2.10, O84 2.40", "F130": "H131 1.02, In108 2.22", "H131": "F130 1.02"}, "bader_charges_e": {"O84": -1.26, "In108": 2.09, "F130": -0.75, "H131": 0.72, "sum over the atoms from the gas": -0.02}, "gap_eV": {"r²SCAN+rVV10": 1.53, "HSE06-D3(BJ)": 2.52}, "dipole_e_Å": -1.16, "other_bonds_since_the_reactants": "In99–F113 and In108–F118 formed, and In62–O84, O82–In108, In93–F113 and In108–F120 parted"}, {"state": "the path's end", "is": "a minimum", "energy_eV": -0.32, "lengths_Å": {"In108–F130": 1.98, "F130–H131": 1.52, "O84–H131": 1.0, "In108–O84": 3.61}, "stiff_vibrations_per_cm": [3058], "bonded_neighbours_Å": {"O84": "H131 1.00, In93 2.17, In96 2.23, In62 2.42", "In108": "F130 1.98, F126 2.05, F118 2.08, F121 2.14, O87 2.11", "F130": "In108 1.98", "H131": "O84 1.00"}, "bader_charges_e": {"O84": -1.34, "In108": 2.08, "F130": -0.72, "H131": 0.7, "sum over the atoms from the gas": -0.02}, "gap_eV": {"r²SCAN+rVV10": 1.55, "HSE06-D3(BJ)": 2.54}, "dipole_e_Å": -1.04, "other_bonds_since_the_reactants": "In99–F113 and In108–F118 formed, and O82–In108, In93–F113 and In108–F120 parted"}]}, "structures": {"about": "Positions in Å of the reacting groups and the atoms that hold them, with the vacuum along +z. The minima and saddles are r²SCAN+rVV10's. The slab is periodic in its plane, so two bonded atoms may be printed a cell apart.", "the path's start": "In62 -3.60 10.27 10.04; O84 -3.78 10.17 12.35; O87 -5.38 7.61 12.20; In93 -3.73 12.28 12.70; In96 -1.71 9.41 12.83; In108 -5.39 9.19 13.65; F118 -6.24 7.32 14.66; F120 -5.46 11.61 13.98; F121 -3.63 7.98 14.26; F126 -7.37 9.55 14.28; F130 -4.32 10.00 15.50; H131 -3.39 10.16 15.21", "the saddle": "In62 -3.55 10.31 9.95; O84 -3.60 10.25 13.04; O87 -5.36 7.58 12.26; In93 -3.77 12.38 12.82; In96 -1.55 9.48 12.88; In108 -5.44 8.94 13.85; F118 -6.44 7.18 14.72; F120 -5.49 11.92 14.14; F121 -3.78 7.71 14.50; F126 -7.34 9.57 14.34; F130 -4.26 10.06 15.37; H131 -3.74 10.29 14.52", "the path's end": "In62 -3.53 10.33 10.02; O84 -3.46 10.39 12.44; O87 -5.46 7.45 12.46; In93 -3.76 12.52 12.77; In96 -1.45 9.48 12.80; In108 -5.77 8.37 14.34; F118 -6.86 6.70 14.94; F120 -5.37 12.08 14.12; F121 -4.06 7.19 14.86; F126 -7.59 9.32 14.48; F130 -4.44 9.80 14.66; H131 -3.97 10.06 13.24"}, "notes_on_the_results": {"doubts": ["The ending has many forms. This is the lowest that a search found in this cell, and an adsorbate may bring about a lower one. The slab's highest filled level lies in its lower half, about 0.3 eV inside the upper half's gap.", "The path's start lies 0.60 eV above the adsorbed complex. No path up to it was converged, so a higher saddle may lie there.", "One of the potential's lowest adsorbed complexes reacted as DFT relaxed it, by this step or another, so there may be a way with no barrier.", "On this path In108 moves by 1.5 Å and parts from O84, F120 and O82, so the values include pulling it from its site. The molecule may split more easily in another way."]}, "run_times": ["search for the step's paths with the learned potential PET-MAD and D3(BJ) (131 atoms): 2,892 s on 16 vCPUs (Intel Xeon).", "starts for a second search with the learned potential PET-MAD and D3(BJ) (131 atoms): 263 s on 8 vCPUs (Intel Xeon).", "searches for saddles and their ends with a learned potential, and not DFT (131 atoms): 57 s on one shared H100.", "r²SCAN+rVV10 relaxation in VASP, with the learned potential PET-MAD choosing the steps, 5 runs (129 to 131 atoms): 733 to 3,413 s each on 32 vCPUs (AMD EPYC, Intel Xeon).", "r²SCAN+rVV10 single point in VASP, after a rough start in RPBE, 8 runs (129 to 131 atoms): 604 to 935 s each on 32 vCPUs (AMD EPYC, Intel Xeon).", "r²SCAN+rVV10 relaxation of a molecule in VASP, with the learned potential PET-MAD choosing the steps (2 atoms): 112 s on 8 vCPUs (AMD EPYC).", "r²SCAN+rVV10 single point of a molecule in VASP, after a rough start in RPBE (2 atoms): 94 s on 8 vCPUs (AMD EPYC).", "r²SCAN+rVV10 search for saddles and their ends in VASP, with the learned potential PET-MAD choosing the steps (131 atoms): 6,012 s on 32 vCPUs (AMD EPYC).", "search for the lowest product with the learned potential PET-MAD and D3(BJ) (131 atoms): 870 s on 16 vCPUs (AMD EPYC).", "rev-vdW-DF2 single point of a molecule in VASP, after a rough start in RPBE (2 atoms): 34 s on 8 vCPUs (AMD EPYC).", "RPBE single point of a molecule in VASP, after a rough start in RPBE (2 atoms): 20 s on 8 vCPUs (AMD EPYC).", "HSE06-D3(BJ) single point of a molecule in VASP, after a rough start in RPBE (2 atoms): 30 s on 8 vCPUs (AMD EPYC).", "rev-vdW-DF2 single point in VASP, after a rough start in RPBE, 4 runs (129 to 131 atoms): 565 to 3,018 s each on 16 vCPUs (AMD EPYC, Intel Xeon).", "RPBE single point in VASP, after a rough start in RPBE, 4 runs (129 to 131 atoms): 301 to 1,864 s each on 16 vCPUs (AMD EPYC, Intel Xeon).", "HSE06-D3(BJ) single point in VASP, after a rough start in RPBE, 4 runs (129 to 131 atoms): 1,585 to 2,279 s each on 32 vCPUs (AMD EPYC, Intel Xeon).", "r²SCAN+rVV10 force constants by finite differences in VASP, 4 runs (129 to 131 atoms): 10,669 to 37,453 s each on 32 vCPUs (AMD EPYC, Intel Xeon).", "r²SCAN+rVV10 force constants by finite differences in VASP (2 atoms): 263 s on 8 vCPUs (AMD EPYC)."]}